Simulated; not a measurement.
{"formula": "Zr2Ag", "space_group": "Cmcm", "property": "plasma frequency and Fermi velocity", "method": {"name": "r²SCAN", "program": "The DFT code and BoltzTraP2 26.3.1", "known_error": "In our tests on 28 metals, its plasma frequencies missed the measured ones by 13% in the median and were mostly too high, most of all in the magnets Fe and FeSn, at 1.7 and 2.6 times the measured."}, "notes": ["BoltzTraP2 interpolated the bands from 709 irreducible k-points. The sums over the Fermi surface are at 300 K, without spin–orbit coupling. The plasma frequency is Drude's, unscreened. All electrons are taken to have one mean free path λ, which isn't calculated. Correlations that make electrons heavier are left out."], "values": {"plasma_frequency_eV": 3.48, "rms_fermi_velocity_1e5_m_per_s": 3.03, "resistivity_times_mean_free_path_1e-16_ohm_m2": 13.9, "lowest_plasma_frequency_eV": 3.25, "highest_plasma_frequency_eV": 3.7, "resistivity_times_mean_free_path_along_best_axis_1e-16_ohm_m2": 12.3, "resistivity_times_mean_free_path_along_worst_axis_1e-16_ohm_m2": 16.3}, "structure": {"cell": {"a": 3.117, "b": 16.032, "c": 5.045}, "sites": [["Zr", "4c", 0, 0.1034, 0.25], ["Zr", "4c", 0, 0.7781, 0.25], ["Ag", "4c", 0, 0.446, 0.25]], "relaxed_in": "r²SCAN", "starting_structure": "a calculated one from the Open Quantum Materials Database"}, "ground_state": {"method": "r²SCAN", "program": "dft", "energy_above_hull_meV_per_atom": 78, "magnetic_order": "none"}, "notes_on_the_results": {"notes": ["The plasma frequency is 3.70 eV along c, 3.48 along a and 3.25 along b, with a root mean square of 3.48. On their own k-mesh, these sums have 1.06 states per eV and atom at the Fermi level.", "The resistivity times λ is 12.3 × 10⁻¹⁶ Ω m² along c, 13.6 along a and 16.3 along b, with a harmonic mean of 13.9.", "The remaining notes are on the crystal's structure and ground state.", "The crystal lies 78 meV per atom above another structure of this formula, a measured one (COD 1509570) in space group I4/mmm."]}, "run_times": {"this_property": ["r²SCAN single point with band energies (6 atoms, 360 k-points, bands at 112 k-points): 13 s on 4 vCPUs (Intel Xeon).", "r²SCAN single point with band energies, 4 runs (6 atoms, 360 k-points): from 9 s (bands at 275 k-points) to 14 s (bands at 709 k-points) on 16 vCPUs (Intel Xeon), summing to 43 s.", "BoltzTraP2, band interpolation and Boltzmann transport, 3 runs (6 atoms, 6 bands): from 3 s (112 irreducible k-points) to 5 s (709 irreducible k-points) on 4 vCPUs (Intel Xeon), summing to 12 s.", "Together these used 13 vCPU-minutes."]}}